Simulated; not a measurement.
{"reaction": "InH2Et → InH + C2H6", "what": "Reductive elimination of H–Et from ethyldihydridoindium, in the gas", "ligands": {"Et": "ethyl"}, "about": "Each species is calculated as one uncharged molecule in vacuum, in its lowest form found, whatever its form in a real solid, liquid or vapour. Molecules are chosen to fill series, and some have never been made.", "series": ["Reductive elimination of H–Et from MH2Et, in the gas", "Reductive elimination of H–X from InH2X, in the gas"], "method": {"program": "The DFT code, in Gaussian basis sets, with all electrons and scalar relativity (X2C).", "structures": "Shapes, conformers and spins were searched with the learned potential OrbMol-v2. The lowest few of each spin were then relaxed in PBE0-D3(BJ), which also gave the harmonic vibrations. That used x2c-TZVPPall on C and H, and the energies' basis on other atoms.", "energies": "Single points on those structures, each with a search for lower electronic states, in x2c-TZVPPall (quadruple zeta from K on) with added diffuse functions, and with no counterpoise correction. Open shells are unrestricted, and so is a singlet where that lowers it. Each species has the spin that is lowest in ωB97M-V, which is the main method. ωB97M(2) is a double hybrid.", "CCSD(T)": "On restricted Hartree–Fock orbitals, in x2c-TZVPPall, plus MP2's change on going to x2c-QZVPPall with added diffuse functions. Hf to Hg instead have cc-pwCVTZ-PP and cc-pwCVQZ-PP, with core potentials. The valence is correlated, with any shells just under it, and the rest is frozen. It isn't extrapolated to a complete basis.", "thermal_terms": "An ideal gas at 1 bar, of rigid rotors with PBE0-D3(BJ)'s unscaled harmonic vibrations. The entropy of modes under about 100 cm⁻¹ is damped by Grimme's formula. Only one conformer counts, so entropies and free energies of floppy molecules are rough. All the methods share these terms, and the spin–orbit shift.", "charges_and_bond_orders": "Intrinsic charges and spin populations come from the DFT code's own form of intrinsic atomic orbitals, and bond orders are Wiberg–Mayer indices in similar orbitals.", "spin_orbit_coupling": "Its shift is that of self-consistent two-component PBE0, in a triple-zeta basis with spin–orbit core potentials on heavy atoms. A light degenerate radical has its first-order lowering instead, and a free F, Cl or Br atom has its hydride's shift plus that lowering (an atom's from the DFT code's built-in PBE atom)."}, "check_against_measurements": "This reaction counts as unchecked, as the check had too few cases like it. On 16 measured enthalpies of reductive elimination (of H2, CH4, SiH4 or a halogen, mostly from groups 13 and 14), ωB97M-V is off by a mean of 11 kJ/mol (3.7%), and passes the marks that were set beforehand.", "check_of_the_search": "Of 139 random reactions that were searched again, with 2.5 times the effort and other random starts, 0 of 263 species and 2 of 32 saddles came out over 4 kJ/mol lower. The largest fall in a barrier was 41 kJ/mol (13%). The reaction enthalpies moved by a mean of 0.1 kJ/mol (0.04%). That leaves out 1 whose repeat hadn't ended.", "products_less_reactants": {"enthalpy_at_298_K_kJ_per_mol": {"ωB97M-V": -25.7, "PBE0-D3(BJ)": -27.5, "r²SCAN-D4": -23.2, "ωB97M(2)": -29.9, "CCSD(T)": -39.3}, "agreement": "The 5 values agree on its sign. They span 16 kJ/mol, or 62% of ωB97M-V's.", "its_parts_kJ_per_mol": {"ωB97M-V electronic energy": -34.3, "spin–orbit shift": 0.2, "PBE0-D3(BJ) zero-point energy": 6.6, "heating to 298 K": 1.7}, "PBE0-D3(BJ)_entropy_at_298_K_J_per_mol_K": 110, "ωB97M-V_Gibbs_energy_at_1_bar_kJ_per_mol": {"298 K": -59, "500 K": -81, "700 K": -102}, "D3(BJ)_dispersion's_part_of_PBE0's_value_kJ_per_mol": 5.9}, "barrier": {"path": "One step, in the reactant's spin, in which a hydrogen moves from the centre to the ligand, which leaves. No other mechanism was searched, and one may be faster.", "search": "It's the lowest found in 32 tries with the learned potential OrbMol-v2, refined in PBE0-D3(BJ). It was followed downhill to both sides in PBE0-D3(BJ) too.", "check_against_measurements": "This reaction counts as unchecked, as the check had too few cases like it. A check on 9 measured activation energies (of β-hydride elimination from alkyls of B, Al and Ga, and of the decay of SiH4, Si2H6 and GeH4) missed its marks, as only 5 gave a saddle in PBE0. With ωB97M-V added for such saddles, 9 of the same cases give one, and ωB97M-V is off by a mean of 10 kJ/mol (6.3%), and most on Si2H6, whose saddle lies under its products. Its changes between like molecules are 83% off, and too few are clear for a verdict.", "from_the_separate_reactants_to_the_saddle_without_tunnelling": {"enthalpy_at_298_K_kJ_per_mol": {"ωB97M-V": 243.9, "PBE0-D3(BJ)": 221.7, "r²SCAN-D4": 207.9, "ωB97M(2)": 240.2, "CCSD(T)": 220.9}, "agreement": "The 5 values agree on its sign. They span 36 kJ/mol, or 15% of ωB97M-V's.", "its_parts_kJ_per_mol": {"ωB97M-V electronic energy": 248.2, "spin–orbit shift": -0.2, "PBE0-D3(BJ) zero-point energy": -4.3, "heating to 298 K": 0.1}, "PBE0-D3(BJ)_entropy_at_298_K_J_per_mol_K": 3, "ωB97M-V_Gibbs_energy_at_1_bar_kJ_per_mol": {"298 K": 243, "500 K": 242, "700 K": 243}, "D3(BJ)_dispersion's_part_of_PBE0's_value_kJ_per_mol": -0.3}, "saddle_in_PBE0-D3(BJ)": {"imaginary_wavenumber_cm⁻¹": 1141, "breaking": [{"bond": "In–H", "length_Å": 1.675, "order": 0.8}, {"bond": "In–C", "length_Å": 2.514, "order": 0.78}], "forming": [{"bond": "C–H", "length_Å": 1.922, "order": 0.14}], "moving_hydrogen's_intrinsic_charge_e": 0.01, "centre's_intrinsic_charge_e": 0.36, "atoms_Å": "In 0.000 0.000 0.000; H 1.330 0.967 -0.435; H -0.994 -0.485 1.258; C -0.869 0.082 3.510; C 0.025 0.649 2.429; H -0.745 -0.999 3.613; H -1.927 0.265 3.302; H -0.656 0.522 4.491; H -0.117 1.723 2.287; H 1.083 0.448 2.615"}}, "rates": {"method": "Transition-state theory for this one path, with no tunnelling or recrossing. It's capped where the step or its reverse would outrun the collisions of hard spheres 5 Å across. It's the forward rate alone, in the high-pressure limit, so a small molecule at a reactor's pressure can be far slower, and a surface far faster. The rates aren't checked against measurements, and an error of 10 kJ/mol changes one 8-fold at 300 °C. The methods share their entropies, whose error can be tenfold too, and isn't in the spread.", "200 °C": {"log10_of_the_rate_per_s": {"ωB97M-V": -13.8, "PBE0-D3(BJ)": -11.3, "r²SCAN-D4": -9.8, "ωB97M(2)": -13.4, "CCSD(T)": -11.2}, "spread_across_methods_in_powers_of_ten": 4.0, "in_ωB97M-V": {"set_by": "the saddle", "ΔH_kJ_per_mol": 243, "log10_of_the_prefactor_of_exp(−ΔH/RT)_per_s": 13.1}}, "300 °C": {"log10_of_the_rate_per_s": {"ωB97M-V": -9.0, "PBE0-D3(BJ)": -7.0, "r²SCAN-D4": -5.7, "ωB97M(2)": -8.7, "CCSD(T)": -6.9}, "spread_across_methods_in_powers_of_ten": 3.3, "in_ωB97M-V": {"set_by": "the saddle", "ΔH_kJ_per_mol": 243, "log10_of_the_prefactor_of_exp(−ΔH/RT)_per_s": 13.1}}, "400 °C": {"log10_of_the_rate_per_s": {"ωB97M-V": -5.7, "PBE0-D3(BJ)": -3.9, "r²SCAN-D4": -2.9, "ωB97M(2)": -5.4, "CCSD(T)": -3.9}, "spread_across_methods_in_powers_of_ten": 2.8, "in_ωB97M-V": {"set_by": "the saddle", "ΔH_kJ_per_mol": 242, "log10_of_the_prefactor_of_exp(−ΔH/RT)_per_s": 13.1}}}, "species": [{"species": "InH2Et", "name": "ethyldihydridoindium", "formula": "C2H7In", "spin": "singlet", "starts_relaxed": {"by the learned potential": 24, "by DFT, until clearly higher": 2}, "in_PBE0-D3(BJ)": {"bonds_to_the_centre": [{"ligand": "H", "count": 2, "distances_Å": {"In–H": 1.733}, "bond_order": 0.92, "relaxed_force_constant_N_per_m": 182, "ligand's_intrinsic_charge_e": -0.19}, {"ligand": "Et", "count": 1, "distances_Å": {"In–C": 2.166}, "bond_order": 0.87, "relaxed_force_constant_N_per_m": 184, "ligand's_intrinsic_charge_e": -0.29}], "angles_degrees": {"C–In–H": [120, 121], "H–In–H": [119]}, "centre's_charge_e": {"intrinsic": 0.68, "Bader": 1.13}, "dipole_moment_D": 0.83, "highest_filled_level_eV": -7.09, "orbital_gap_eV": 5.53, "zero_point_energy_kJ_per_mol": 198.2, "entropy_at_298_K_J_per_mol_K": 325, "strongest_harmonic_infrared_bands_[cm⁻¹,km/mol]": [[355, 56], [450, 65], [604, 182], [631, 74], [1779, 520]], "atoms_Å": "In 0.000 0.000 0.000; H 1.050 0.646 -1.218; H -1.095 -1.279 -0.416; C -0.946 0.115 2.986; C 0.039 0.767 2.025; H -0.773 -0.960 3.077; H -1.979 0.240 2.655; H -0.876 0.540 3.992; H -0.132 1.845 1.959; H 1.068 0.658 2.384"}}, {"species": "InH", "name": "indium monohydride", "formula": "HIn", "spin": "singlet", "spins_tried": ["singlet", "triplet"], "starts_relaxed": {"by the learned potential": 14, "by DFT, until clearly higher": 2}, "in_PBE0-D3(BJ)": {"bonds_to_the_centre": [{"ligand": "H", "count": 1, "distances_Å": {"In–H": 1.851}, "bond_order": 0.94, "relaxed_force_constant_N_per_m": 124, "ligand's_intrinsic_charge_e": -0.24}], "centre's_charge_e": {"intrinsic": 0.24, "Bader": 0.5}, "dipole_moment_D": 0.8, "highest_filled_level_eV": -5.7, "orbital_gap_eV": 3.95, "zero_point_energy_kJ_per_mol": 8.7, "entropy_at_298_K_J_per_mol_K": 208, "strongest_harmonic_infrared_bands_[cm⁻¹,km/mol]": [[1454, 933]], "atoms_Å": "In 0.000 0.000 0.000; H -0.971 0.899 1.295"}}, {"species": "C2H6", "name": "ethane", "formula": "C2H6", "smiles": "CC", "spin": "singlet"}], "run_times": ["search over shapes, conformers and spins, with the learned potential OrbMol-v2, 3 runs (2 to 10 atoms): 8 to 40 s each on 4 vCPUs (AMD EPYC, Intel Xeon).", "PBE0-D3(BJ) relaxations and vibrations, in the DFT code, 3 runs (2 to 10 atoms): 12 to 124 s each on 4 vCPUs (AMD EPYC).", "single points in four functionals, with PBE0's charges and bond orders, in the DFT code, 4 runs (2 to 10 atoms): 19 to 153 s each on 4 vCPUs (AMD EPYC).", "PBE0 single points without and with spin–orbit coupling, in the DFT code, 4 runs (2 to 10 atoms): 4 to 13 s each on 4 vCPUs (AMD EPYC).", "CCSD(T) in a triple-zeta basis, and MP2 in a quadruple-zeta one, in the DFT code, 2 runs (10 atoms): 39 to 47 s each on 8 vCPUs (AMD EPYC).", "CCSD(T) in a triple-zeta basis, and MP2 in a quadruple-zeta one, in the DFT code, 2 runs (2 to 8 atoms): 6 to 8 s each on 4 vCPUs (AMD EPYC).", "search for the saddle point, with the learned potential OrbMol-v2 (10 atoms): 221 s on 4 vCPUs (AMD EPYC).", "PBE0-D3(BJ) saddle search and vibrations, in the DFT code (10 atoms): 272 s on 4 vCPUs (AMD EPYC)."]}